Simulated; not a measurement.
{"series": "A metal's adatom takes a ligand from the terrace and desorbs (the metal and its face: Mo on Mo(110); the element that it takes: Cl; the atoms of that element that it already has: 3; its other ligands, which are O atoms: 1)", "what_changes": "the atoms of that element on the cell's terrace", "about": "These values are gathered from the members' own records, and the series may have further members that aren't given here. A pair of members is compared in the methods that have both. The methods disagree on it if two put it in opposite orders, each by more than any stated margin, and it's otherwise too close to tell if one is within that margin. Signs are counted likewise. A percentage is null where the mean size is within the margin. Agreement between methods doesn't show that they're right.", "quantities": [{"quantity": "the reaction energy of the ligand's uptake, to the lowest adsorbed product found, in eV", "methods_and_checks": ["Plane-wave PAW DFT on slabs in the DFT code, with no zero-point terms. A learned potential proposed the structures, r²SCAN+rVV10 converged them, and any other method is a single point on those. This sort of step hasn't been checked against measurements. In a related check of 14 measured bonds of H, O, Cl and I atoms to metals, r²SCAN+rVV10 overbound by a mean 12% (28% in the four with a halogen), where RPBE erred by 5%. RPBE has no dispersion term, so can put a state that dispersion binds, as it does a large adsorbed molecule, far too high. The methods' agreement is therefore also counted without it."], "members": [{"member": "1", "note": "It counts from a form of the surface 0.12 eV below the prepared one. One of its adsorbed product's ligands still sits in a hollow of the terrace.", "r²SCAN+rVV10": 1.17, "rev-vdW-DF2": 1.1, "RPBE": 0.91}, {"member": "4", "note": "Its own record lists a doubt. It counts from a form of the surface 0.28 eV below the prepared one. One of its adsorbed product's ligands still sits in a hollow of the terrace.", "r²SCAN+rVV10": 0.83, "rev-vdW-DF2": 0.79, "RPBE": 0.71}, {"member": "6", "note": "Its own record lists a doubt. One of its adsorbed product's ligands still sits in a hollow of the terrace.", "r²SCAN+rVV10": 0.36, "rev-vdW-DF2": 0.26, "RPBE": 0.06}], "agreement": {"margin": 0.03, "all methods but RPBE": {"on_each_member's_sign": {"agree": 3, "disagree": 0}, "on_each_pair's_order": {"agree": 3, "disagree": 0}}, "all methods": {"on_each_member's_sign": {"agree": 3, "disagree": 0}, "on_each_pair's_order": {"agree": 3, "disagree": 0}}, "rev-vdW-DF2 against r²SCAN+rVV10": {"on_each_member's_sign": {"agree": 3, "disagree": 0}, "on_each_pair's_order": {"agree": 3, "disagree": 0}, "mean_difference": -0.07, "mean_absolute_difference_as_percent_of_the_mean_size": 8.9, "mean_absolute_difference_in_changes_between_members_as_percent_of_their_mean_size": 7.4}, "RPBE against r²SCAN+rVV10": {"on_each_member's_sign": {"agree": 3, "disagree": 0}, "on_each_pair's_order": {"agree": 3, "disagree": 0}, "mean_difference": -0.227, "mean_absolute_difference_as_percent_of_the_mean_size": 28.8, "mean_absolute_difference_in_changes_between_members_as_percent_of_their_mean_size": 22.2}}}, {"quantity": "the desorption energy of the lowest adsorbed product found, in eV", "methods_and_checks": ["Plane-wave PAW DFT on slabs in the DFT code, with no zero-point terms. A learned potential proposed the structures, r²SCAN+rVV10 converged them, and any other method is a single point on those. This sort of step hasn't been checked against measurements. In a related check of 14 measured bonds of H, O, Cl and I atoms to metals, r²SCAN+rVV10 overbound by a mean 12% (28% in the four with a halogen), where RPBE erred by 5%. RPBE has no dispersion term, so can put a state that dispersion binds, as it does a large adsorbed molecule, far too high. The methods' agreement is therefore also counted without it."], "members": [{"member": "1", "note": "One of its adsorbed product's ligands still sits in a hollow of the terrace.", "r²SCAN+rVV10": 6.79, "rev-vdW-DF2": 6.07, "RPBE": 3.87}, {"member": "4", "note": "Its own record lists a doubt. One of its adsorbed product's ligands still sits in a hollow of the terrace.", "r²SCAN+rVV10": 6.8, "rev-vdW-DF2": 6.03, "RPBE": 3.69}, {"member": "6", "note": "Its own record lists a doubt. One of its adsorbed product's ligands still sits in a hollow of the terrace.", "r²SCAN+rVV10": 5.99, "rev-vdW-DF2": 5.36, "RPBE": 2.9}], "agreement": {"margin": 0.03, "all methods but RPBE": {"on_each_member's_sign": {"agree": 3, "disagree": 0}, "on_each_pair's_order": {"agree": 2, "disagree": 0, "too_close_to_tell": 1}}, "all methods": {"on_each_member's_sign": {"agree": 3, "disagree": 0}, "on_each_pair's_order": {"agree": 2, "disagree": 0, "too_close_to_tell": 1}}, "rev-vdW-DF2 against r²SCAN+rVV10": {"on_each_member's_sign": {"agree": 3, "disagree": 0}, "on_each_pair's_order": {"agree": 2, "disagree": 0, "too_close_to_tell": 1}, "mean_difference": -0.707, "mean_absolute_difference_as_percent_of_the_mean_size": 10.8, "mean_absolute_difference_in_changes_between_members_as_percent_of_their_mean_size": 17.3}, "RPBE against r²SCAN+rVV10": {"on_each_member's_sign": {"agree": 3, "disagree": 0}, "on_each_pair's_order": {"agree": 2, "disagree": 0, "too_close_to_tell": 1}, "mean_difference": -3.04, "mean_absolute_difference_as_percent_of_the_mean_size": 46.6, "mean_absolute_difference_in_changes_between_members_as_percent_of_their_mean_size": 23.5}}}, {"quantity": "the reaction energy, to the product in the gas, in eV", "methods_and_checks": ["Plane-wave PAW DFT on slabs in the DFT code, with no zero-point terms. A learned potential proposed the structures, r²SCAN+rVV10 converged them, and any other method is a single point on those. This sort of step hasn't been checked against measurements. In a related check of 14 measured bonds of H, O, Cl and I atoms to metals, r²SCAN+rVV10 overbound by a mean 12% (28% in the four with a halogen), where RPBE erred by 5%. RPBE has no dispersion term, so can put a state that dispersion binds, as it does a large adsorbed molecule, far too high. The methods' agreement is therefore also counted without it."], "members": [{"member": "1", "note": "It counts from a form of the surface 0.12 eV below the prepared one. One of its adsorbed product's ligands still sits in a hollow of the terrace.", "r²SCAN+rVV10": 7.96, "rev-vdW-DF2": 7.18, "RPBE": 4.78}, {"member": "4", "note": "Its own record lists a doubt. It counts from a form of the surface 0.28 eV below the prepared one. One of its adsorbed product's ligands still sits in a hollow of the terrace.", "r²SCAN+rVV10": 7.63, "rev-vdW-DF2": 6.82, "RPBE": 4.39}, {"member": "6", "note": "Its own record lists a doubt. One of its adsorbed product's ligands still sits in a hollow of the terrace.", "r²SCAN+rVV10": 6.34, "rev-vdW-DF2": 5.63, "RPBE": 2.96}], "agreement": {"margin": 0.03, "all methods but RPBE": {"on_each_member's_sign": {"agree": 3, "disagree": 0}, "on_each_pair's_order": {"agree": 3, "disagree": 0}}, "all methods": {"on_each_member's_sign": {"agree": 3, "disagree": 0}, "on_each_pair's_order": {"agree": 3, "disagree": 0}}, "rev-vdW-DF2 against r²SCAN+rVV10": {"on_each_member's_sign": {"agree": 3, "disagree": 0}, "on_each_pair's_order": {"agree": 3, "disagree": 0}, "mean_difference": -0.767, "mean_absolute_difference_as_percent_of_the_mean_size": 10.5, "mean_absolute_difference_in_changes_between_members_as_percent_of_their_mean_size": 6.2}, "RPBE against r²SCAN+rVV10": {"on_each_member's_sign": {"agree": 3, "disagree": 0}, "on_each_pair's_order": {"agree": 3, "disagree": 0}, "mean_difference": -3.27, "mean_absolute_difference_as_percent_of_the_mean_size": 44.7, "mean_absolute_difference_in_changes_between_members_as_percent_of_their_mean_size": 12.3}}}]}